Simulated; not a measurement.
{"material": "amorphous SiO₂/largely crystalline HfO₂ with an oxide layer of 75% La and 25% Nb", "family": "dipole layers between amorphous silica and largely crystalline hafnia", "design": {"dopant": "Nb", "codopant": "La", "share": 75}, "added_cations_1e14_per_cm2": {"La": 5.44, "Nb": 1.81}, "method": "Learned potentials made this structure. NEP89 quenched the two films, and PET-MAD relaxed them, and then, with every mass set to 25 u, melted the middle of the stack at 5000 K, held it at 3200 K for 4.5 ps, cooled it to 1400 K in 9 ps and then to 100 K, and relaxed it. r²SCAN at 500 eV (PAW, Γ point, dipole correction) then relaxed it for up to 12 steps, towards 0.12 eV/Å. Atoms tagged 0 stayed where the potentials put them, and those tagged 2 moved as one body. The undoped stacks' and crystalline oxides' values were calculated beforehand in the DFT code, with the same PAW files. A threshold shift is the vacuum step of a blank, which is the same stack with a layer of HfO₂, less this stack's.", "check_against_measurements": "This method missed its check: for six elements, differences between mean shifts were 0.32 V off, where 0.25 was allowed and predicting no change gives 0.44. That supports a large change's direction, and not its size. The other quantities are unchecked. No measured shift was compared for Nb.", "limits": "There is no silicon channel, gate metal or fixed charge, and the layer was put at the interface by hand. The potentials have no explicit long-range electrostatics. PET-MAD's energies favour large dipoles more than r²SCAN's do, so it probably exaggerates differences between layers. The slab's free faces can set its gap. The melt's height is fixed by an assumed volume for each oxide, which the added thickness mostly repeats.", "note": "This is one small glass. Its step scatters from glass to glass by 0.6 to 1.2 V, depending on the layer, so only the mean of many is a prediction. A state's shares are as the DFT code divides it among the atoms, and another division would give other shares.", "zero_of_the_shifts": "The blank only adds HfO₂ to HfO₂, which should shift nothing, yet its vacuum step lies 0.26 ± 0.05 V from that of the stack with no layer, for an unknown cause. So the zero of these shifts is unsure by about that much, and those from the blank were mostly more negative than the measured ones.", "threshold_shift_of_all_cells_V": {"mean": -0.548, "standard_error": 0.065, "cells": 128, "mean_from_the_stack_with_no_layer": -0.283}, "r2SCAN": {"vacuum_step_hafnia_less_silica_eV": -1.298, "slab_gap_eV": 3.902, "highest_filled_state_shares": {"Si": 0.03, "O": 0.94, "Hf": 0.0, "La": 0.02, "Nb": 0.0}, "lowest_empty_state_shares": {"Si": 0.01, "O": 0.32, "Hf": 0.01, "La": 0.2, "Nb": 0.46}, "threshold_shift_V": -0.677, "largest_force_left_eV_per_angstrom": 0.45, "dopants": {"La": {"effective_coordination_number": 5.81, "oxygen_bond_angstrom": 2.466, "share_of_its_oxygens_on_Si": 0.45, "share_of_its_oxygens_on_Hf": 0.52}, "Nb": {"effective_coordination_number": 4.34, "oxygen_bond_angstrom": 1.896, "share_of_its_oxygens_on_Si": 0.33, "share_of_its_oxygens_on_Hf": 0.22}}, "Si_O_Si_bridges": 41, "oxygens_on_one_Si": 14, "O_O_bonds": 0}, "structure_from_the_learned_potentials": {"cell_angstrom": [10.5, 10.5, 30.0], "elements": "Si Si O O O Si O Si Si O O Si O O Si O O O O O O Si O O Si Si Si Si O O O Si O O O O Si O Si O O O O O Si O O O Si O O Si O Si O O Si O O O Si O Si O O O O O Si O Si O O O O Hf O Hf O Hf O O Hf O Hf Hf O O Hf O O O Hf O Hf O Hf O O O Hf O Hf O Hf Hf O Hf O O O O O O O O O O O O Hf O O O O Hf Hf O O Hf O O O Hf Hf Hf O Hf O O Hf O O O O O O La O La O Nb La O La O O Nb O La O La O O O O", "tags": "0110110001000111101101101011110110011101111111001001001110100000110001002121111122221222211212122111112211122121112121212212121212222122211122111111111111111111111111", "positions_angstrom": [[5.265, 9.789, 6.45], [7.592, 5.723, 9.487], [2.713, 2.214, 17.703], [4.364, 3.748, 6.855], [8.69, 5.304, 10.601], [3.678, 2.883, 16.577], [2.082, 4.79, 7.506], [4.171, 7.804, 8.464], [0.012, 1.104, 7.177], [3.314, 8.952, 12.249], [4.382, 6.175, 8.183], [0.307, 8.926, 6.186], [2.952, 1.602, 7.66], [2.562, 2.92, 12.1], [7.648, 8.988, 11.196], [9.618, 2.033, 12.138], [6.685, 5.18, 12.899], [5.263, 8.869, 7.828], [0.479, 4.356, 11.449], [8.09, 10.487, 11.649], [6.665, 4.502, 8.976], [4.588, 8.431, 11.456], [1.812, 2.937, 9.354], [0.81, 10.486, 6.289], [2.45, 8.183, 15.79], [8.231, 9.89, 6.423], [1.622, 4.168, 12.534], [6.597, 6.591, 12.045], [2.454, 5.488, 12.9], [1.435, 0.715, 12.877], [0.596, 0.721, 8.675], [6.164, 3.627, 12.636], [7.221, 2.416, 12.759], [3.448, 6.298, 5.814], [4.139, 8.991, 5.524], [6.002, 9.181, 11.039], [2.707, 1.306, 11.997], [7.601, 2.213, 10.218], [2.056, 1.378, 8.993], [1.87, 6.803, 15.112], [8.708, 8.45, 10.048], [0.497, 2.112, 15.657], [6.517, 6.512, 10.425], [5.081, 3.311, 13.815], [10.324, 5.337, 10.378], [4.11, 1.037, 12.805], [1.498, 8.148, 5.395], [10.365, 4.466, 8.982], [8.142, 1.613, 11.651], [6.758, 9.815, 5.764], [2.825, 8.132, 7.605], [6.32, 3.135, 9.775], [8.307, 6.558, 8.275], [2.994, 7.885, 5.998], [3.978, 7.95, 10.029], [2.68, 0.797, 10.417], [4.703, 1.681, 14.181], [8.932, 0.849, 6.814], [7.692, 7.764, 12.349], [9.318, 9.075, 5.496], [3.603, 5.219, 7.075], [0.397, 2.699, 7.067], [4.455, 2.186, 7.462], [5.073, 0.924, 6.625], [5.552, 3.583, 11.146], [0.462, 6.787, 10.589], [5.297, 2.321, 8.861], [10.45, 8.149, 7.604], [1.056, 3.74, 8.175], [5.111, 7.155, 12.443], [9.045, 8.014, 8.434], [8.076, 9.159, 7.856], [2.088, 5.633, 24.546], [3.666, 9.76, 18.825], [9.083, 5.633, 24.542], [9.175, 8.584, 19.122], [8.989, 7.112, 20.66], [3.861, 5.856, 20.426], [9.975, 8.464, 13.849], [7.292, 0.564, 20.328], [9.076, 2.823, 24.602], [2.082, 0.382, 24.552], [0.334, 1.674, 24.18], [0.338, 0.421, 22.596], [9.114, 3.252, 19.15], [9.09, 9.512, 23.082], [9.088, 0.384, 24.553], [0.333, 3.147, 22.793], [3.835, 6.923, 24.178], [0.289, 7.302, 18.966], [3.814, 4.241, 19.113], [5.585, 8.072, 24.605], [7.78, 5.589, 17.072], [5.581, 0.382, 24.538], [2.08, 8.352, 19.28], [7.343, 0.415, 22.595], [2.086, 4.26, 23.074], [7.802, 7.161, 18.327], [2.017, 4.482, 20.966], [0.26, 2.044, 18.855], [5.685, 3.329, 19.09], [9.114, 4.509, 20.83], [9.08, 4.258, 23.076], [7.321, 5.669, 22.596], [0.301, 5.932, 20.478], [3.877, 0.312, 20.498], [9.021, 1.767, 20.646], [5.578, 4.262, 23.078], [2.088, 2.825, 24.602], [1.871, 8.472, 17.265], [2.085, 8.075, 24.604], [0.415, 9.86, 19.033], [2.098, 9.684, 20.968], [5.636, 9.833, 20.966], [7.34, 8.393, 22.793], [5.349, 1.707, 20.156], [5.58, 5.63, 24.556], [9.049, 9.765, 20.848], [3.823, 0.413, 22.59], [5.201, 2.927, 17.142], [5.586, 9.504, 23.075], [5.578, 2.823, 24.602], [2.087, 6.956, 20.793], [3.836, 8.389, 22.785], [7.469, 9.858, 18.702], [3.83, 1.673, 24.172], [1.981, 3.264, 19.328], [3.832, 3.137, 22.777], [5.639, 6.98, 20.213], [7.334, 6.922, 24.18], [0.338, 8.393, 22.783], [0.34, 5.67, 22.591], [7.328, 3.143, 22.783], [0.296, 0.691, 20.508], [0.338, 6.926, 24.174], [2.087, 9.511, 23.076], [3.839, 5.666, 22.594], [7.308, 5.991, 20.518], [6.024, 5.914, 16.366], [9.637, 9.358, 16.856], [7.331, 1.676, 24.174], [9.09, 8.073, 24.605], [7.35, 8.911, 15.536], [7.425, 2.071, 18.724], [0.685, 3.672, 13.815], [3.534, 1.845, 15.31], [5.653, 4.492, 20.919], [1.316, 0.297, 16.877], [3.555, 6.997, 18.762], [1.366, 7.784, 12.592], [3.033, 4.303, 16.117], [9.074, 8.293, 15.41], [5.396, 8.092, 17.929], [4.07, 7.914, 15.888], [0.597, 4.606, 16.0], [0.441, 4.582, 18.87], [9.21, 6.408, 15.859], [0.046, 1.663, 13.819], [1.97, 9.502, 15.011], [4.21, 5.867, 14.724], [7.288, 4.662, 18.916], [7.566, 0.704, 16.318], [9.18, 0.685, 14.528], [2.206, 1.682, 20.518], [5.936, 0.946, 14.866], [8.971, 3.904, 17.082]]}, "structure_after_r2SCAN": {"cell_angstrom": [10.5, 10.5, 30.0], "elements": "Si Si O O O Si O Si Si O O Si O O Si O O O O O O Si O O Si Si Si Si O O O Si O O O O Si O Si O O O O O Si O O O Si O O Si O Si O O Si O O O Si O Si O O O O O Si O Si O O O O Hf O Hf O Hf O O Hf O Hf Hf O O Hf O O O Hf O Hf O Hf O O O Hf O Hf O Hf Hf O Hf O O O O O O O O O O O O Hf O O O O Hf Hf O O Hf O O O Hf Hf Hf O Hf O O Hf O O O O O O La O La O Nb La O La O O Nb O La O La O O O O", "tags": "0110110001000111101101101011110110011101111111001001001110100000110001002121111122221222211212122111112211122121112121212212121212222122211122111111111111111111111111", "positions_angstrom": [[5.265, 9.789, 6.45], [7.6, 5.718, 9.485], [3.101, 1.365, 17.494], [4.364, 3.748, 6.855], [8.703, 5.316, 10.604], [4.032, 2.141, 16.404], [2.082, 4.79, 7.506], [4.171, 7.804, 8.464], [0.012, 1.104, 7.177], [3.414, 9.185, 12.095], [4.382, 6.175, 8.183], [0.307, 8.926, 6.186], [2.952, 1.602, 7.66], [2.376, 2.632, 12.224], [7.688, 9.025, 11.157], [9.921, 1.772, 11.966], [6.664, 5.24, 12.881], [5.263, 8.869, 7.828], [0.484, 4.319, 11.425], [8.116, 10.514, 11.627], [6.665, 4.502, 8.976], [4.654, 8.522, 11.379], [1.818, 2.937, 9.357], [0.81, 10.486, 6.289], [2.785, 7.602, 15.699], [8.231, 9.89, 6.423], [1.578, 4.029, 12.534], [6.57, 6.655, 12.013], [2.517, 5.286, 12.872], [1.626, 0.335, 12.86], [0.596, 0.721, 8.675], [6.426, 3.625, 12.565], [7.678, 2.632, 12.635], [3.448, 6.298, 5.814], [4.139, 8.991, 5.524], [6.061, 9.218, 10.909], [2.809, 1.046, 11.934], [7.728, 2.185, 10.11], [2.056, 1.378, 8.993], [2.208, 6.086, 15.467], [8.759, 8.463, 10.04], [1.274, 1.793, 15.377], [6.525, 6.522, 10.401], [5.394, 3.094, 13.722], [10.339, 5.325, 10.376], [4.368, 1.038, 12.44], [1.498, 8.148, 5.395], [10.365, 4.466, 8.982], [8.387, 1.621, 11.53], [6.758, 9.815, 5.764], [2.825, 8.132, 7.605], [6.404, 3.089, 9.728], [8.307, 6.558, 8.275], [2.994, 7.885, 5.998], [3.974, 7.936, 10.022], [2.712, 0.716, 10.326], [5.066, 1.421, 13.844], [8.932, 0.849, 6.814], [7.675, 7.814, 12.322], [9.318, 9.075, 5.496], [3.603, 5.219, 7.075], [0.397, 2.699, 7.067], [4.455, 2.186, 7.462], [5.073, 0.924, 6.625], [5.706, 3.506, 11.14], [0.517, 6.754, 10.547], [5.297, 2.321, 8.861], [10.45, 8.149, 7.604], [1.056, 3.74, 8.175], [5.091, 7.237, 12.374], [9.045, 8.014, 8.434], [8.076, 9.159, 7.856], [2.451, 4.871, 24.318], [4.18, 8.936, 18.735], [9.446, 4.871, 24.315], [9.535, 7.85, 18.899], [9.383, 6.362, 20.426], [4.198, 5.114, 20.174], [10.066, 8.05, 13.757], [7.647, -0.208, 20.135], [9.44, 2.062, 24.374], [2.445, -0.379, 24.324], [0.697, 0.913, 23.952], [0.701, -0.341, 22.369], [9.454, 2.512, 18.925], [9.453, 8.75, 22.855], [9.451, -0.378, 24.326], [0.697, 2.385, 22.566], [4.198, 6.161, 23.951], [0.695, 6.563, 18.683], [4.181, 3.461, 18.889], [5.948, 7.311, 24.378], [8.052, 4.851, 16.862], [5.944, -0.38, 24.311], [2.46, 7.668, 19.069], [7.706, -0.346, 22.368], [2.449, 3.498, 22.847], [8.16, 6.381, 18.14], [2.37, 3.727, 20.718], [0.601, 1.302, 18.595], [6.048, 2.575, 18.912], [9.475, 3.77, 20.593], [9.444, 3.496, 22.849], [7.684, 4.907, 22.368], [0.684, 5.201, 20.238], [4.255, -0.41, 20.302], [9.379, 1.035, 20.418], [5.941, 3.501, 22.851], [2.451, 2.063, 24.375], [2.339, 8.212, 17.116], [2.448, 7.313, 24.377], [0.726, 9.146, 18.824], [2.451, 8.952, 20.74], [6.009, 9.09, 20.779], [7.703, 7.631, 22.566], [5.733, 0.961, 19.978], [5.944, 4.869, 24.329], [9.421, 9.018, 20.653], [4.186, -0.348, 22.363], [5.592, 2.091, 16.943], [5.949, 8.742, 22.848], [5.941, 2.061, 24.375], [2.447, 6.226, 20.579], [4.199, 7.628, 22.558], [7.807, 9.063, 18.566], [4.193, 0.912, 23.944], [2.352, 2.483, 19.084], [4.195, 2.375, 22.55], [5.982, 6.212, 20.0], [7.698, 6.16, 23.953], [0.701, 7.631, 22.556], [0.703, 4.908, 22.364], [7.691, 2.381, 22.556], [0.642, -0.049, 20.29], [0.701, 6.165, 23.946], [2.45, 8.749, 22.849], [4.203, 4.904, 22.367], [7.679, 5.252, 20.297], [6.276, 5.253, 16.264], [9.921, 8.535, 16.71], [7.694, 0.915, 23.947], [9.453, 7.311, 24.378], [7.481, 8.486, 15.489], [7.778, 1.313, 18.494], [0.557, 3.588, 13.789], [3.988, 1.255, 15.037], [6.019, 3.735, 20.7], [1.292, -0.29, 16.52], [3.858, 6.24, 18.508], [1.572, 7.759, 12.466], [3.436, 3.612, 16.076], [9.14, 7.678, 15.248], [5.792, 7.425, 17.766], [4.412, 7.421, 15.692], [0.986, 4.177, 16.08], [0.813, 3.836, 18.628], [9.34, 5.787, 15.604], [0.367, 1.534, 13.708], [2.133, 8.659, 14.669], [4.418, 5.292, 14.712], [7.628, 3.906, 18.712], [7.642, 0.334, 16.027], [9.627, 0.54, 14.661], [2.553, 0.94, 20.294], [6.406, 0.668, 14.244], [9.267, 3.178, 16.869]]}, "run_times": ["melt and quench of 2 cells with the learned potential PET-MAD, 64 runs (166 atoms): 2,450 to 6,468 s each on 4 vCPUs (AMD EPYC, Intel Xeon).", "r²SCAN relaxation, 128 runs (166 atoms): 124 to 1,191 s each on 16 vCPUs (AMD EPYC, Intel Xeon).", "HSE06 single point, 4 runs (166 atoms): 526 to 824 s each on 16 vCPUs (AMD EPYC, Intel Xeon)."]}